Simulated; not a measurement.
{"film": "amorphous In–Ga–Zn oxide (In:Ga:Zn = 3:2:1)", "defect": "none", "method": "Plane-wave PAW DFT in VASP 6.6.1, with the potentials In_d, Ga_d_GW, Zn, O and H, at 450 eV, in a periodic amorphous cell of about 72 metal atoms, made self-consistent at the one k-point (¼, ¼, ¼). Each run begins with a rough one in PBEsol, which in a charged cell gives a BRMIX warning, as it starts from neutral atoms. Every run is a single point at a structure that r²SCAN relaxed in our DFT code, in a cell that a learned potential had quenched. r²SCAN and LAK are meta-GGAs, and HSE06 is a screened hybrid. A shift is a core electron's binding energy, as XPS sees it, less its element's mean in the perfect cell. An initial-state shift has no hole, and is that of the depth of r²SCAN's 1s level, for the metals too. A shift with the hole comes from the cost in total energy of taking an electron from one atom's O 1s, In 3d, Ga 2p or Zn 2p shell and out of the cell, while the valence electrons relax, without spin, and the atoms and the other core electrons are held. That cost less the 1s level's depth is set against its mean over eight O, or two atoms of that metal, drawn at random from the perfect cell, and the difference is added to the initial-state shift. So a cell's drawn atoms of one element have the same mean shift in every method, and the methods' agreement on the metals is partly by construction. The crystals were relaxed in r²SCAN in VASP, and then run likewise. In, Ga and Zn count as bonded to O within 2.65, 2.35 and 2.5 Å, and to H within 2.45, 2.2 and 2.25, and H to O within 1.3.", "film's_making": "The film is modelled by 8 cubic, periodic and stoichiometric cells of 174 atoms, with no surface and no hydrogen of their own. A learned potential cooled each from a melt, at 10 K/ps from 1,900 to 700 K, at no pressure. r²SCAN relaxed the cells to zero pressure, though a cube keeps a shear stress of about 1 GPa, and aged them: it put a vacancy (neutral, and +2) or a proton at each O, or a hydride beside each metal atom, relaxed, undid that and relaxed again, and kept any form that was over 0.04 eV lower with no O–O or metal–metal bond. A wider search can still find lower ones. A sputtered or ALD film isn't made so, and its structure may differ.", "known_errors": "An initial-state shift can have the wrong sign beside a defect: in our first 450 or so defects, r²SCAN's hole added 0.4 to 1.0 eV at a hydroxyl, and took 0.3 to 1.0 eV from a metal with trapped electrons, 0.2 ± 0.1 from a hydride's metal and 0.1 ± 0.2 from an O beside a vacancy. Beside a charged defect that was alone, with no free carriers, the shifts would be roughly 0.2 eV higher for each positive charge and lower for each negative one, which can be 100% of them, and that isn't added. The few drawn atoms leave the zero of the shifts with a hole unsure by about 0.04 eV, or 8% of a shift of 0.5 eV. In five defects' cells, a cutoff of 600 eV or four k-points moved r²SCAN's shifts by at most 0.01 eV, or 2% of their mean size. Between gases, such shifts were within about 5% of those of PySCF with all electrons, though each metal had only two or three gases. No larger cell was tried, and no second code has repeated a film.", "lab_check": "Against hydroxyls' measured O 1s shifts in eight crystalline hydroxides and oxyhydroxides, r²SCAN's were 14% (0.16 eV) off on average, mostly too small, which passes our bar of 25%. LAK's and HSE06's were 12% off. In amorphous InGaZnO₄, ZnGa₂O₄ and ZnAl₂O₄, seven separations of O 1s from a metal's line, less the same in that metal's own oxide, were 92% (0.23 eV) off in r²SCAN, which misses that bar, though the sources themselves scatter by 0.1 to 0.3 eV. The shifts of metal–metal bonds in GaSe and InSe had the right sign and were 33% too small, but are too few for a test. No shift at a vacancy or a hydride was checked.", "series": "XPS shifts: perfect cells of amorphous In–Ga–Zn oxide (In:Ga:Zn = 3:2:1)", "cell": {"name": "cell 8", "atoms": "In36 Ga24 Zn12 O102", "side_Å": 13.08, "film's_density_g/cm³": 6.15}, "atoms": [{"line": "In 3d of atom 6", "neighbours": "O at 2.04, 2.06, 2.20, 2.24 and 2.33 Å; nearest metal In at 2.95 Å", "initial-state_shift_in_r²SCAN_eV": -0.04, "shift_with_the_hole_eV": {"r²SCAN": -0.05, "LAK": -0.07, "HSE06": -0.06}}, {"line": "In 3d of atom 20", "neighbours": "O at 2.10, 2.15, 2.15, 2.17, 2.36 and 2.36 Å; nearest metal Ga at 3.00 Å", "initial-state_shift_in_r²SCAN_eV": 0.1, "shift_with_the_hole_eV": {"r²SCAN": 0.12, "LAK": 0.13, "HSE06": 0.12}}, {"line": "Ga 2p of atom 37", "neighbours": "O at 1.81, 1.82, 1.84 and 1.91 Å; nearest metal In at 2.98 Å", "initial-state_shift_in_r²SCAN_eV": -0.04, "shift_with_the_hole_eV": {"r²SCAN": 0.0, "LAK": 0.0, "HSE06": 0.0}}, {"line": "Ga 2p of atom 53", "neighbours": "O at 1.84, 1.86, 1.93, 2.08 and 2.09 Å; nearest metal Ga at 2.99 Å", "initial-state_shift_in_r²SCAN_eV": -0.08, "shift_with_the_hole_eV": {"r²SCAN": -0.12, "LAK": -0.12, "HSE06": -0.12}}, {"line": "Zn 2p of atom 63", "neighbours": "O at 1.92, 1.95, 2.03, 2.05 and 2.37 Å; nearest metal Ga at 2.88 Å", "initial-state_shift_in_r²SCAN_eV": -0.16, "shift_with_the_hole_eV": {"r²SCAN": -0.12, "LAK": -0.13, "HSE06": -0.12}}, {"line": "Zn 2p of atom 66", "neighbours": "O at 1.93, 1.97, 1.99 and 2.06 Å; nearest metal Ga at 3.10 Å", "initial-state_shift_in_r²SCAN_eV": 0.1, "shift_with_the_hole_eV": {"r²SCAN": 0.06, "LAK": 0.07, "HSE06": 0.06}}, {"line": "O 1s of atom 85", "neighbours_(and_how_many_O_each_metal_has)": "In at 2.08 Å (5 O), In at 2.12 Å (6 O), In at 2.15 Å (6 O), In at 2.18 Å (6 O)", "initial-state_shift_in_r²SCAN_eV": -0.08, "shift_with_the_hole_eV": {"r²SCAN": -0.19, "LAK": -0.22, "HSE06": -0.18}}, {"line": "O 1s of atom 93", "neighbours_(and_how_many_O_each_metal_has)": "Ga at 1.86 Å (5 O), Ga at 1.90 Å (5 O), In at 2.27 Å (6 O)", "initial-state_shift_in_r²SCAN_eV": -0.54, "shift_with_the_hole_eV": {"r²SCAN": -0.51, "LAK": -0.5, "HSE06": -0.53}}, {"line": "O 1s of atom 108", "neighbours_(and_how_many_O_each_metal_has)": "Ga at 1.89 Å (4 O), In at 2.06 Å (5 O), In at 2.16 Å (6 O)", "initial-state_shift_in_r²SCAN_eV": 0.34, "shift_with_the_hole_eV": {"r²SCAN": 0.23, "LAK": 0.25, "HSE06": 0.25}}, {"line": "O 1s of atom 119", "neighbours_(and_how_many_O_each_metal_has)": "Ga at 1.90 Å (5 O), Zn at 1.97 Å (4 O), In at 2.19 Å (6 O), In at 2.23 Å (6 O)", "initial-state_shift_in_r²SCAN_eV": 0.4, "shift_with_the_hole_eV": {"r²SCAN": 0.36, "LAK": 0.36, "HSE06": 0.36}}, {"line": "O 1s of atom 136", "neighbours_(and_how_many_O_each_metal_has)": "Ga at 1.88 Å (5 O), In at 2.08 Å (5 O), In at 2.10 Å (6 O)", "initial-state_shift_in_r²SCAN_eV": -0.44, "shift_with_the_hole_eV": {"r²SCAN": -0.46, "LAK": -0.47, "HSE06": -0.48}}, {"line": "O 1s of atom 145", "neighbours_(and_how_many_O_each_metal_has)": "Ga at 1.87 Å (4 O), In at 2.08 Å (5 O), Zn at 2.08 Å (5 O), In at 2.20 Å (6 O)", "initial-state_shift_in_r²SCAN_eV": 0.54, "shift_with_the_hole_eV": {"r²SCAN": 0.58, "LAK": 0.58, "HSE06": 0.59}}, {"line": "O 1s of atom 154", "neighbours_(and_how_many_O_each_metal_has)": "Ga at 1.84 Å (4 O), Ga at 1.88 Å (4 O), Zn at 2.00 Å (5 O)", "initial-state_shift_in_r²SCAN_eV": 0.09, "shift_with_the_hole_eV": {"r²SCAN": 0.28, "LAK": 0.28, "HSE06": 0.25}}, {"line": "O 1s of atom 171", "neighbours_(and_how_many_O_each_metal_has)": "Ga at 1.86 Å (4 O), Ga at 1.93 Å (5 O), In at 2.28 Å (6 O), In at 2.37 Å (6 O)", "initial-state_shift_in_r²SCAN_eV": 0.39, "shift_with_the_hole_eV": {"r²SCAN": 0.42, "LAK": 0.43, "HSE06": 0.44}}], "initial-state_shifts_of_all_its_atoms_in_r²SCAN_eV": {"In": {"atoms": 36, "standard_deviation": 0.26, "least": -0.42, "most": 0.68, "mean_by_neighbours,_where_three_or_more_have_them": {"the 14 with 5 O": 0.1, "the 21 with 6 O": -0.07}}, "Ga": {"atoms": 24, "standard_deviation": 0.23, "least": -0.39, "most": 0.46, "mean_by_neighbours,_where_three_or_more_have_them": {"the 15 with 4 O": -0.04, "the 9 with 5 O": 0.06}}, "Zn": {"atoms": 12, "standard_deviation": 0.29, "least": -0.73, "most": 0.35, "mean_by_neighbours,_where_three_or_more_have_them": {"the 8 with 4 O": 0.04, "the 4 with 5 O": -0.08}}, "O": {"atoms": 102, "standard_deviation": 0.37, "least": -0.64, "most": 1.36, "mean_by_neighbours,_where_three_or_more_have_them": {"the 5 with Ga2Zn": 0.05, "the 13 with In2Ga": -0.23, "the 6 with In2Ga2": 0.42, "the 10 with In2GaZn": 0.1, "the 9 with In3": -0.32, "the 9 with In3Ga": 0.16, "the 7 with In3Zn": 0.06, "the 9 with In4": -0.08, "the 13 with InGa2": 0.03, "the 4 with InGa2Zn": 0.24, "the 5 with InGaZn": -0.19, "the 4 with InGaZn2": 0.35}}}, "mean_binding_energy_of_O_1s_less_a_metal_line's,_less_the_same_in_its_crystalline_oxide_eV": {"In 3d, against In₂O₃": {"r²SCAN": 0.18, "LAK": 0.18, "HSE06": 0.17}, "Ga 2p, against β-Ga₂O₃": {"r²SCAN": -0.28, "LAK": -0.26, "HSE06": -0.26}, "Zn 2p, against ZnO": {"r²SCAN": -0.28, "LAK": -0.26, "HSE06": -0.22}}, "mean_seconds_for_one_hole_on_16_vCPUs,_with_the_last_two_starting_from_r²SCAN's_orbitals": {"the start in PBEsol": 248, "r²SCAN": 425, "LAK": 506, "HSE06": 2779}, "run_times": ["r²SCAN ground state, with core levels and field gradients, in VASP (174 atoms): 703 s on 16 vCPUs (Intel Xeon).", "single points with a core hole in r²SCAN, then LAK, then HSE06, in VASP, 14 runs (174 atoms): 2,866 to 5,317 s each on 16 vCPUs (AMD EPYC, Intel Xeon).", "LAK ground state, with core levels and field gradients, in VASP (174 atoms): 873 s on 16 vCPUs (Intel Xeon).", "HSE06 ground state, with core levels and field gradients, in VASP (174 atoms): 2,404 s on 16 vCPUs (Intel Xeon)."]}